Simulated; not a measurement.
{"formula": "NiTe4O12", "space_group": "P1", "property": "spontaneous polarisation and its reversal", "method": {"name": "r²SCAN+U (U = 2.4 eV on Ni), with a search for a non-polar structure from which the Berry phase could be followed, at 0 K", "program": "The DFT code, with our own scripts for that search", "known_error": "The error of these figures isn't known, since our tests against measurement counted no such run."}, "notes": ["The search went on to far references, which take a large shear, or a shift of over 1.2 Å for some atom or 0.56 Å as a root mean square.", "Of five far references that were found, DFT was given only the two that a learned potential, PET-OMat, chose after relaxing each itself. No value here is the potential's.", "References were sought only in the crystal's primitive cell. An antipolar order that needs a larger cell wasn't tried, and could lie far lower, even below the crystal.", "The values leave out spin–orbit coupling.", "The remaining notes are on the crystal's structure and ground state.", "In our tests on oxides of divalent Mn or Ni, the gap in r²SCAN with a U was mostly too narrow, by up to 1.8 eV.", "r²SCAN+U can choose the wrong magnetic order, or give one to a crystal that really has none."], "caution": "Some of these results are doubtful; see the notes after them.", "values": {"spontaneous_polarisation_μC_per_cm2": null, "switching_barrier_upper_bound_meV_per_atom": null, "polar_well_depth_upper_bound_meV_per_atom": null, "ideal_switching_field_upper_bound_MV_per_cm": null}, "structure": {"cell": {"a": 5.043, "b": 5.523, "c": 7.533, "alpha": 84.01, "beta": 89.8, "gamma": 89.4}, "sites": [["Ni", "1a", -0.0008, 0.0019, 0.0007], ["Te", "1a", 0.0099, 0.3954, 0.6948], ["Te", "1a", 0.0235, 0.4051, 0.2242], ["Te", "1a", 0.4992, 0.8822, 0.6976], ["Te", "1a", 0.5105, 0.8741, 0.2154], ["O", "1a", 0.1258, 0.3436, 0.9294], ["O", "1a", 0.1802, 0.0167, 0.2432], ["O", "1a", 0.2054, 0.6895, 0.6274], ["O", "1a", 0.3004, 0.1798, 0.6201], ["O", "1a", 0.3651, 0.5568, 0.2704], ["O", "1a", 0.3626, 0.8589, 0.942], ["O", "1a", 0.6372, 0.8965, 0.4552], ["O", "1a", 0.686, 0.1556, 0.1241], ["O", "1a", 0.7066, 0.5879, 0.767], ["O", "1a", 0.806, 0.0743, 0.7616], ["O", "1a", 0.8228, 0.7072, 0.1313], ["O", "1a", 0.8693, 0.41, 0.4631]], "relaxed_in": "r²SCAN+U (U = 2.4 eV on Ni)", "starting_structure": "a calculated one from the Alexandria database"}, "ground_state": {"method": "r²SCAN+U", "program": "dft", "energy_above_hull_meV_per_atom": 108, "magnetic_order": "ferromagnetic", "kind_of_order_is_decided_in_this_method": false}, "notes_on_the_results": {"notes": ["No polarisation or barrier is given. The reference is a non-polar structure halfway to the reversed crystal, but it came out with no gap, or one under 0.15 eV, which in a magnet may be a failing of the calculation. Each atom is taken straight to a nearby place of its kind in the reversed copy, so routes on which a group turns far, and most on which layers slide, aren't tried.", "Relaxed with its symmetry held, the reference has space group P-1, and came out 76.5 meV per atom above the crystal.", "With its own axes and origin, it has a = 5.248 Å, b = 5.869 Å, c = 8.063 Å, alpha = 88.49°, beta = 87.15° and gamma = 70.44°, with Ni at 1a (0, 0, 0), Te at 2i (0.0119, 0.5574, 0.1905), Te at 2i (0.4729, 0.9313, 0.3251), O at 2i (0.1438, 0.6251, 0.9499), O at 2i (0.2133, 0.8338, 0.2148), O at 2i (0.2754, 0.1173, 0.8721), O at 2i (0.2809, 0.4001, 0.6349), O at 2i (0.2881, 0.2608, 0.2565) and O at 2i (0.2942, 0.9449, 0.5429).", "Another reference, in space group P-1, lies 159 meV per atom above the crystal. It gives no polarisation, since the electrons' state and its Berry phase couldn't be followed smoothly to it.", "The lowest reference did relax, but we give no depth for the polar well where a calculation on its route failed or is in doubt.", "A far one, in space group P-1, lies 111 meV per atom above the crystal. It gives no polarisation, since it came out with no gap, or one under 0.15 eV, which in a magnet may be a failing of the calculation.", "A far one, in space group P2/m, lies 121 meV per atom above the crystal. It gives no polarisation, since it came out with no gap, or one under 0.15 eV, which in a magnet may be a failing of the calculation.", "The remaining notes are on the crystal's structure and ground state.", "The magnetic order is undecided, since the lowest states are too close to rank with confidence."]}, "run_times": {"this_property": ["r²SCAN+U relaxation, 11 runs (17 atoms, spin-polarised): from 29 s (392 k-points, 2 steps) to 3.3 min (90 k-points, 15 steps) on 16 vCPUs, summing to 16 min.", "r²SCAN+U single point, 4 runs (17 atoms, spin-polarised): from 22 s (196 k-points) to 2.6 min (400 k-points) on 16 vCPUs, summing to 5.4 min.", "r²SCAN+U single point with band energies, 3 runs (17 atoms, 196 k-points, spin-polarised): from 30 s (bands at 321 k-points) to 51 s (bands at 61 k-points) on 16 vCPUs, summing to 2.0 min.", "r²SCAN+U single point with Berry-phase polarisation, 13 runs (17 atoms, 120 k-points, spin-polarised): 14 s to 1.8 min each on 16 vCPUs, summing to 7.7 min.", "The learned potential PET-OMat, screening of polarisation-switching paths (17 atoms, 5 paths): 22 s on 4 vCPUs (Intel Xeon).", "Together these used 8.3 vCPU-hours."]}}